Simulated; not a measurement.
{"formula": "Ba3Cr2S6", "space_group": "R-3c", "property": "magnetic ordering temperature, exchange couplings and magnons", "method": {"name": "r²SCAN fit to collinear orders' energies, with a classical Monte Carlo", "program": "The DFT code and UppASD 6.0.2", "known_error": "On insulators in our tests, it came within a quarter of the measured ordering temperature for 8 of 17, and was mostly too high."}, "notes": ["These values belong to the calculated collinear order, which may well not be the real one, and another order would have others.", "The couplings are from the energies of collinear orders, with the relaxed crystal held. 11 runs were made, in cells of up to 44 atoms. The k-meshes have 12 to 27 points.", "The model leaves out anisotropy, which can hold a collinear order against a small gain.", "The Curie–Weiss temperature is much rougher than an ordering temperature, and can have the wrong sign where couplings compete.", "A coupling's neighbours are the number of such pairs that an atom of its first site has, on average.", "With the same couplings, quantum spins S would have mean-field and Curie–Weiss temperatures (S + 1)/S times as large as these classical ones.", "For Cr, Mn, Fe and Ni, r²SCAN's couplings are about 1.2 to 2.2 times too strong (judging by Alaei et al., arXiv:2504.15764). Classical spins order too low, which partly hides that in the temperature.", "An element's sites are numbered as they come in the structure.", "The remaining notes are on the crystal's structure and ground state.", "The measured crystal that matches it was made under high pressure, and may be only metastable at normal pressure.", "r²SCAN can choose the wrong magnetic order, or give one to a crystal that really has none."], "caution": "Some of these results are doubtful; see the notes after them.", "values": {"curie_temperature_K": null, "mean_field_temperature_K": null, "curie_weiss_temperature_K": -104, "model_keeps_the_order": false, "magnon_bandwidth_meV": null, "mean_spins_with_what_they_induce_μB": {"Cr1": 3.0, "Cr2": 3.0}, "chief_couplings": [{"pair": "Cr1–Cr2", "distance_Å": 3.2, "neighbours": 2, "spins": "opposed", "J_meV": -12.6}, {"pair": "Cr2–Cr2", "distance_Å": 6.41, "neighbours": 2, "spins": "parallel", "J_meV": -1.0}, {"pair": "Cr2–Cr2", "distance_Å": 7.2, "neighbours": 6, "spins": "parallel", "J_meV": -0.27}]}, "structure": {"cell": {"a": 11.906, "c": 12.814}, "sites": [["Ba", "18e", 0.385, 0, 0.25], ["Cr", "6a", 0, 0, 0.25], ["Cr", "6b", 0, 0, 0], ["S", "36f", 0.0317, 0.1707, 0.3784]], "relaxed_in": "r²SCAN", "starting_structure": "a measured one from the Crystallography Open Database"}, "ground_state": {"method": "r²SCAN", "program": "dft", "energy_above_hull_meV_per_atom": 26, "magnetic_order": "ferrimagnetic"}, "notes_on_the_results": {"notes": ["They are fitted to E = −Σ J e·e over pairs of unit vectors, so a positive J favours parallel spins. There are 6 couplings, out to 7.2 Å, which take in those of longer bonds. Of the couplings, 3 are too small to tell from none, and taken as none. The fit misses the energies by 0.17 meV per spin, where those energies span 26 meV per spin. One of the orders lies 0.56 meV per spin below the calculated order.", "All of one atom's couplings add up to: Cr1 +25.1, Cr2 +21.4 meV. In such a sum each counts as positive where it favours this order. In the model, parallel spins lie 25 meV per spin above this order, with the structure held.", "Cooled in UppASD, the model ends in a spiral or canted state, 0.62 meV per spin below this order. That gain is 5.0% of the cooled state's energy. In that state the Cr2–Cr2 pairs at 7.20 Å that are parallel in this order have a mean cosine of −0.50.", "In a classical Monte Carlo (UppASD) the cooled state orders at 14 K, against 95 K in mean field. Since that state isn't the collinear order that was calculated, neither of its temperatures is given as a value. Its couplings of over a twentieth of the strongest join the spins only into chains. The Monte Carlo's figure then rests on what little holds the order together, and on the shape of the sample that was simulated, so it isn't given as a value. Whether and where the real crystal orders would also depend on quantum fluctuations and on the anisotropy, which is left out.", "The remaining notes are on the crystal's structure and ground state.", "Without a U, the gap in r²SCAN of a compound with moments on an open d shell can be several times too narrow."]}, "run_times": {"this_property": ["r²SCAN single point, 5 runs (22 atoms, 3×3×3 k-mesh, spin-polarised): 41 to 74 s each on 4 vCPUs (AMD EPYC), summing to 4.6 min.", "r²SCAN single point, 6 runs (44 atoms, 12 k-points, spin-polarised): 31 to 64 s each on 16 vCPUs (AMD EPYC), summing to 4.5 min.", "UppASD, classical Heisenberg Monte Carlo temperature scan with the model's ground state (4 spins and 12 couplings per cell, supercells of some thousands of spins): 37 s on 16 vCPUs (AMD EPYC).", "Together these used 1.7 vCPU-hours."]}}